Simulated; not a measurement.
{"formula": "RhPdGe2", "space_group": "Pmc2_1", "property": "Bader charges", "method": {"name": "r²SCAN, with Bader's analysis of the density", "program": "our DFT code", "known_error": "In our tests on over 100 crystals, our DFT code's and VASP's mean charges of an element differed by 0.01 e in the median, and by about 0.3 e at most, in perchlorates, where our DFT code's match a calculation with all the electrons."}, "notes": ["A Bader charge is not an oxidation state: in a salt it's usually smaller, and in an alloy it also counts how the atoms share the space.", "Our own script averages the atoms' charges, and gives any maximum of the density on a bond between two like atoms of a non-metal or metalloid to those atoms.", "Electrons between the atoms, as in an electride, count as an atom's unless the density has a maximum there."], "values": {"mean_charges_e": {"Rh": -0.43, "Pd": -0.37, "Ge": 0.4}, "mean_basin_volumes_Å3": {"Rh": 16.6, "Pd": 17.0, "Ge": 14.4}}, "structure": {"cell": {"a": 3.52, "b": 6.305, "c": 5.622}, "sites": [["Rh", "2a", 0, 0.0524, 0], ["Pd", "2b", 0.5, 0.4442, 0.0035], ["Ge", "2a", 0, 0.3175, 0.3177], ["Ge", "2b", 0.5, 0.1629, 0.6931]], "relaxed_in": "r²SCAN", "starting_structure": "a calculated one from the Open Quantum Materials Database"}, "ground_state": {"method": "r²SCAN", "program": "our DFT code", "energy_above_hull_meV_per_atom": 0, "magnetic_order": "none"}, "run_times": {"this_property": ["Our DFT code, r²SCAN single point with Bader charges (8 atoms, 672 k-points): 60 s on 4 vCPUs (AMD EPYC)."]}}